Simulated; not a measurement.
{"series": "Guests put into the same voids of amorphous W₃₆Si₁₄N₅₀, in which only the guest changes", "guest": "B", "host": "amorphous W₃₆Si₁₄N₅₀", "what": "One extra B atom, put in turn into each cell's roomiest void and the roomiest that lies 4.5 Å or more from that, and the lowest way that was found out of the place in which it comes to rest. That can be the site of a host atom, which it has pushed away. These are single hops, often uphill or with neighbours moving too, and not a path across the film.", "method": "Plane-wave PAW DFT in our DFT code, in neutral cells at the host's own lattice, with a Gaussian smearing of 0.1 eV and no vibrational terms. r²SCAN relaxed the atoms to about 0.025 eV/Å, and ran climbing-image elastic bands to 0.06, at the one k-point (¼, ¼, ¼) and without the program's default test that a top has only one unstable direction. Its energies are single points with a search for lower electronic states, on a shifted 2×2×2 mesh, with a smooth cutoff centred on 510 eV, and are extrapolated to no smearing. PBEsol and RPBE have the same structures, scaled to the host's volume in that functional, with no relaxation or search of their own, so a very low barrier can come out negative. They start from r²SCAN's state, or for a foreign guest from V to Ni afresh, with a moment on it.", "search": "The learned potential PET-MAD-S 1.6 let the guest fall, up to six times, to any lower state that it found within 2 Å or behind a barrier under 0.3 eV. It then pulled it in up to 16 directions until it rested in a well 2 Å or more away, and relaxed up to six of those paths. r²SCAN ran up to four of the lowest. From r²SCAN's start, another learned potential then made bands to up to 32 points around the guest, and r²SCAN ran up to three of the lowest. Where r²SCAN met a lower start, both searches proposed again from there, for up to six rounds in all. r²SCAN's lowest band from the last start that moves the guest 1.8 Å or more is given, with any that ends in a well preferred.", "definitions": "The solution energy is the cell's with the guest, less the host's and that of an atom of the guest's element. Where the host relaxed to a lower state once the guest was taken out, that state is the reference (host_settled_by_eV). The barrier is the path's top over its start, and the top over the element is the sum of those two. Any settling of the glass along the path counts in its top and end. An element's reference is its crystal, relaxed in each functional: α-rhombohedral B. A rate is (kT/h) exp(−barrier/kT), with that prefactor assumed, for a guest that is already at the start. It ignores the hop back, and so is no rate of diffusion. Neighbours lie within 0.45 Å of the sum of the two covalent radii. Charges and volumes are Bader's, and are null where the program warned of unstable basins at or beside the guest, and for Be, whose charges proved erratic. Moments are Hirshfeld's, and in a host that is otherwise no magnet a small one on the cell alone may be an artefact. atoms_near lists those within 3.6 Å of the guest, by their x, y and z from it in Å. band is at the one k-point, and gives each image's distance of the guest from its start in Å, and its energy in eV. Of the other bands, an unfinished one was usually stopped as too high, so its top is no saddle, and one to no well ends under 0.05 eV below its top. band's_warnings are the program's own codes. estimated_change_at_a_relaxed_volume_eV comes from the pressures and the bulk modulus, and isn't included in any value.", "lab_check": "This missed its check. It rests on three loose measurements of Cu's activation energy, with a mark of 25% on average. The last probably includes the energy of solution, and our mean top over the element is 58% under it. We found no value that we could use for amorphous Ta–N, Ta–Si–N, Ti–Si–N, W–N or a carbide. In 32 scored cases in metallic glasses the same barrier was on average 53% off, and too low in all. So these single hops' barriers and rates shouldn't be taken for those of long-range diffusion. No solution energy was checked.", "known_errors": "Sites differ, so in nitrides and carbides a case's mean solution energy has a standard error of about 0.24 eV (34% of its typical size), and its mean barrier one of 0.23 eV (18%). In other hosts those are 0.16 eV (26%) and 0.18 eV (16%). A missed path leaves a barrier too high, and a missed site leaves a solution energy too high and usually its barrier too low. A settling of the glass that no run exposed counts as binding, and leaves a solution energy too low. The later rounds of the search lowered the first round's top by over 0.1 eV in 161 of 791 voids. In 5% of hops the motion across the top is chiefly the host's, so the barrier of the guest's own step may differ. In 15 cases, a search twice as hard from another seed moved 90 solution energies by a mean of 0.24 eV (31% of their mean size): 22 down and 14 up by over 0.1 eV, and at worst by 2.0. It moved 88 barriers by a mean of 0.29 eV (22% of their mean size): 22 down and 24 up by over 0.1 eV, and at worst by 2.5. It moved those 15 cases' mean barriers by a mean of 0.16 eV (12% of their mean size). Going from the one k-point to the mesh moved 1309 barriers of voids and vacancies by a mean of 0.05 eV (5% of their mean size), and a 3×3×3 mesh then moved 16 voids' barriers by a mean of 0.02 eV (1% of their mean size). VASP's r²SCAN, on the same structures, differed from 23 barriers by a mean of 0.005 eV (0.5% of their mean size). The test of a top's order left 13 voids' barriers unchanged, 12 of them in metallic glasses. Three more, in trial cells of nitrides, gave no comparison, as the repeat found a lower start. No larger cell was tried.", "the_host": {"cells": "3 periodic cells with no surface, chosen from four or five for a low energy and no strong Bragg peak, though so small a cell can be partly ordered or demixed. Learned potentials quenched them from the melt (NEP89, under 1 GPa, at about 100 K/ps; PET-MAD-S 1.6 at about 200 K/ps), with springs to keep hot anions from pairing. The learned PET-MAD-S 1.6 annealed each briefly and kept whichever of 410 or more local disturbances, swaps of unlike atoms among them, lowered it, and r²SCAN relaxed it to about zero stress. Such a glass can still settle further, and a deposited film can be more porous, less pure or crystalline.", "atoms_in_a_cell": {"N": 56, "Si": 16, "W": 40}, "in_r²SCAN_without_spin": {"density_g_cm3": 10.64, "one_cell's_rough_bulk_modulus_GPa": 210, "states_at_the_Fermi_level_per_eV_and_atom": 0.23}}, "over_the_voids": {"solution_energy_eV": {"count": 6, "mean": {"r²SCAN": -0.64, "PBEsol": -0.7, "RPBE": -0.49}, "r²SCAN's_range": [-2.36, 0.44], "r²SCAN's_standard_error": 0.38, "methods'_agreement_beyond_0.05_eV": {"on_each_member's_sign": {"agree": 6, "disagree": 0}, "on_each_pair's_order": {"agree": 11, "disagree": 2, "too_close_to_tell": 2}}}, "barrier_eV": {"count": 5, "mean": {"r²SCAN": 1.36, "PBEsol": 1.35, "RPBE": 1.29}, "r²SCAN's_range": [0.91, 2.33], "r²SCAN's_standard_error": 0.25, "methods'_agreement_beyond_0.05_eV": {"on_each_member's_sign": {"agree": 5, "disagree": 0}, "on_each_pair's_order": {"agree": 7, "disagree": 2, "too_close_to_tell": 1}}}, "top_over_the_element_eV": {"count": 5, "mean": {"r²SCAN": 1.06, "PBEsol": 0.98, "RPBE": 1.08}, "r²SCAN's_range": [0.54, 1.86], "r²SCAN's_standard_error": 0.25, "methods'_agreement_beyond_0.05_eV": {"on_each_member's_sign": {"agree": 5, "disagree": 0}, "on_each_pair's_order": {"agree": 9, "disagree": 1}}}}, "voids": [{"cell": 1, "solution_energy_eV": {"r²SCAN": -0.36, "PBEsol": -0.66, "RPBE": -0.23}, "barrier_eV": {"r²SCAN": 1.33, "PBEsol": 1.56, "RPBE": 1.1}, "top_over_the_element_eV": {"r²SCAN": 0.97, "PBEsol": 0.9, "RPBE": 0.87}, "end_over_start_eV": {"r²SCAN": 0.38, "PBEsol": 0.53, "RPBE": 0.19}, "log10_of_the_hop's_rate_per_s": {"100 °C": {"r²SCAN": -5.0, "PBEsol": -8.2, "RPBE": -1.9, "spread": 6.3}, "400 °C": {"r²SCAN": 3.2, "PBEsol": 1.5, "RPBE": 4.9, "spread": 3.4}}, "in_r²SCAN": {"start's_distance_from_the_void_Å": 4.0, "at_the_start": {"neighbours": {"N": {"count": 2, "shortest_Å": 1.53, "mean_Å": 1.57}, "W": {"count": 4, "shortest_Å": 2.24, "mean_Å": 2.45}}, "charge_e": 0.77, "volume_Å³": 6.4, "moment_μB": 0.0, "atoms_near": "N 0.37 0.51 1.39; N -1.56 0.23 -0.28; W -1.14 -1.15 1.54; W 1.04 0.23 -2.06; W 0.18 -2.33 -0.61; N -0.39 -1.28 -2.15; W -1.68 2.25 -0.39; Si 1.68 1.68 1.83; Si 1.11 2.75 -0.73; W -1.93 0.23 -2.37; N -1.48 -2.68 0.45; W -0.97 1.85 2.34; N 2.38 2.12 0.27; N 3.01 -0.17 -1.35; N -0.07 3.28 0.47; N 2.26 -2.60 0.36; W -3.25 0.60 1.23; W 0.73 -0.22 3.48"}, "host_atoms_displaced_over_1_Å_at_the_start": {}, "rise_in_the_cell's_pressure_on_insertion_GPa": -0.81, "estimated_change_at_a_relaxed_volume_eV": {"solution_energy": -0.02, "barrier": -0.01}, "at_the_top": {"neighbours": {"N": {"count": 1, "shortest_Å": 1.41, "mean_Å": 1.41}, "W": {"count": 3, "shortest_Å": 2.27, "mean_Å": 2.3}}, "charge_e": 0.48, "volume_Å³": 7.9, "moment_μB": 0.0, "cell's_moment_μB": 0.8, "atoms_near": "N 0.11 0.65 1.24; W 0.34 0.77 -2.11; W -1.85 -0.45 1.28; W -0.87 -1.99 -0.84; N -2.48 0.80 -0.32; N -1.12 -0.67 -2.31; N 2.04 -1.91 0.38; N 2.36 0.50 -1.48; Si 0.95 2.24 1.67; N -2.34 -2.08 0.45; N 1.65 2.76 0.14; Si 2.90 1.57 -0.24; Si 2.74 -0.94 1.58; N 3.11 0.68 1.17; W 0.12 0.48 3.38; W 2.66 -1.55 -1.52; Si 1.15 -3.32 -0.14; Si 0.38 3.41 -0.82"}, "moving_most_across_the_top": "the guest", "at_the_end": {"neighbours": {"N": {"count": 2, "shortest_Å": 1.46, "mean_Å": 1.48}, "W": {"count": 3, "shortest_Å": 2.26, "mean_Å": 2.53}}, "charge_e": 1.21, "volume_Å³": 6.1, "moment_μB": 0.0}, "jump_Å": 2.22, "neighbours_left_behind": 3, "other_atoms_that_moved_over_1_Å": ["N 1.2"], "band": [[0.0, 0.0], [0.0, 0.27], [0.3, 0.83], [1.0, 1.31], [1.5, 1.21], [2.1, 0.54], [2.2, 0.38]], "other_bands'_tops_eV": ["1.42", "1.78 (unfinished)", "2.03 (unfinished)", "2.08 (unfinished)", "2.10 (unfinished)"], "moved_with_spin": false, "rise_in_the_cell's_pressure_from_start_to_top_GPa": 2.02}}, {"cell": 1, "solution_energy_eV": {"r²SCAN": -0.47, "PBEsol": -0.36, "RPBE": -0.42}, "barrier_eV": {"r²SCAN": 2.33, "PBEsol": 2.16, "RPBE": 2.05}, "top_over_the_element_eV": {"r²SCAN": 1.86, "PBEsol": 1.8, "RPBE": 1.62}, "end_over_start_eV": {"r²SCAN": 1.55, "PBEsol": 1.23, "RPBE": 1.32}, "log10_of_the_hop's_rate_per_s": {"100 °C": {"r²SCAN": -18.5, "PBEsol": -16.3, "RPBE": -14.8, "spread": 3.7}, "400 °C": {"r²SCAN": -4.3, "PBEsol": -3.0, "RPBE": -2.2, "spread": 2.1}}, "in_r²SCAN": {"start's_distance_from_the_void_Å": 4.3, "at_the_start": {"neighbours": {"W": {"count": 6, "shortest_Å": 2.07, "mean_Å": 2.2}}, "charge_e": -1.15, "volume_Å³": 9.4, "moment_μB": 0.0, "atoms_near": "W -1.80 0.55 -0.86; W 1.71 -0.57 1.07; W 0.38 -1.75 -1.32; W 0.64 2.13 -0.06; W -0.66 0.81 1.99; W -1.15 -1.73 1.07; N -1.39 2.23 0.46; N 2.51 1.11 -0.09; N -1.30 -0.88 -2.46; N -2.68 -1.20 -0.11; N 2.07 -2.28 -0.05; W 2.34 0.88 -2.06; N 1.98 -0.98 -2.51; N 0.80 1.33 -3.13"}, "host_atoms_displaced_over_1_Å_at_the_start": {"N": 1}, "rise_in_the_cell's_pressure_on_insertion_GPa": 1.11, "estimated_change_at_a_relaxed_volume_eV": {"solution_energy": -0.02, "barrier": -0.08}, "at_the_top": {"neighbours": {"N": {"count": 1, "shortest_Å": 1.92, "mean_Å": 1.92}, "W": {"count": 6, "shortest_Å": 2.05, "mean_Å": 2.26}}, "charge_e": -0.52, "volume_Å³": 7.8, "moment_μB": 0.0, "cell's_moment_μB": 0.4, "atoms_near": "N 0.03 0.04 1.92; W -1.24 1.48 0.68; W 1.80 -0.64 -0.89; W -0.98 -1.85 -0.61; W 1.09 1.90 -0.86; W -1.00 0.37 -2.14; W 1.86 0.58 1.55; N 2.06 -1.47 1.12; N -0.84 2.29 -1.38; N -2.41 -1.02 -1.73; N -0.51 -2.89 1.22; W 0.68 -2.03 2.52; N -2.49 0.52 2.11; Si -1.18 0.14 3.17; Si -3.19 -0.85 0.98; N 2.64 2.19 0.59; N 2.70 1.08 -1.99"}, "moving_most_across_the_top": "the guest", "at_the_end": {"neighbours": {"N": {"count": 1, "shortest_Å": 1.46, "mean_Å": 1.46}, "W": {"count": 6, "shortest_Å": 2.09, "mean_Å": 2.33}}, "charge_e": 0.14, "volume_Å³": 6.2, "moment_μB": 0.0}, "jump_Å": 2.45, "neighbours_left_behind": 3, "other_atoms_that_moved_over_1_Å": [], "band": [[0.0, 0.0], [0.1, 0.35], [0.1, 0.35], [0.4, 0.88], [0.9, 1.29], [1.8, 2.16], [2.1, 1.95], [2.1, 1.9], [2.3, 2.0], [2.5, 1.46], [2.5, 1.49]], "band's_warnings": ["neb_end_point"], "other_bands'_tops_eV": ["2.60", "2.67", "2.69", "2.62 (unfinished)", "2.62 (unfinished)", "2.75 (unfinished)"], "moved_with_spin": false, "rise_in_the_cell's_pressure_from_start_to_top_GPa": 1.2}}, {"cell": 2, "doubts": ["Some of these results are doubtful; see the notes after them."], "solution_energy_eV": {"r²SCAN": -0.38, "PBEsol": -0.33, "RPBE": -0.29}, "barrier_eV": {"r²SCAN": 0.97, "PBEsol": 0.78, "RPBE": 0.94}, "top_over_the_element_eV": {"r²SCAN": 0.6, "PBEsol": 0.44, "RPBE": 0.65}, "end_over_start_eV": {"r²SCAN": 0.4, "PBEsol": 0.41, "RPBE": 0.48}, "log10_of_the_hop's_rate_per_s": {"100 °C": {"r²SCAN": -0.3, "PBEsol": 2.4, "RPBE": 0.2, "spread": 2.7}, "400 °C": {"r²SCAN": 5.9, "PBEsol": 7.3, "RPBE": 6.1, "spread": 1.4}}, "host_settled_by_eV": {"r²SCAN": 1.5}, "in_r²SCAN": {"start's_distance_from_the_void_Å": 2.6, "at_the_start": {"neighbours": {"N": {"count": 2, "shortest_Å": 1.47, "mean_Å": 1.48}, "W": {"count": 3, "shortest_Å": 2.24, "mean_Å": 2.33}}, "charge_e": 1.15, "volume_Å³": 5.0, "moment_μB": 0.0, "atoms_near": "N -0.63 -0.37 -1.28; N -0.68 0.47 1.24; W 0.30 2.21 0.23; W 2.34 0.17 -0.30; W 1.03 -0.67 2.06; Si 0.18 0.76 -2.32; Si -2.36 -0.37 -1.44; N -0.37 2.27 -1.69; N 0.35 -2.56 1.27; N -2.92 -0.62 0.17; N 1.91 0.53 -2.27; W -2.72 1.17 1.20; W -0.79 2.01 2.74; W 2.41 -2.51 0.85; W 2.46 1.61 2.06"}, "host_atoms_displaced_over_1_Å_at_the_start": {"N": 2}, "rise_in_the_cell's_pressure_on_insertion_GPa": 1.28, "estimated_change_at_a_relaxed_volume_eV": {"solution_energy": 0.02, "barrier": -0.01}, "at_the_top": {"neighbours": {"N": {"count": 3, "shortest_Å": 1.48, "mean_Å": 1.66}, "W": {"count": 3, "shortest_Å": 2.31, "mean_Å": 2.53}}, "charge_e": 1.61, "volume_Å³": 4.0, "moment_μB": 0.0, "atoms_near": "N -0.49 0.01 -1.40; N -0.53 0.99 1.04; N 0.31 -1.70 0.94; W 1.29 -0.06 1.92; W 0.59 2.48 0.06; Si 0.31 1.18 -2.43; W 2.56 0.73 -0.57; Si -2.22 0.12 -1.61; N -2.77 -0.09 0.02; W 2.50 -1.91 0.65; W -2.54 1.74 1.02; N -0.18 2.71 -1.78; N 2.04 0.97 -2.49; N -1.88 -2.95 0.01; Si -0.15 -2.46 2.54; Si -3.05 -1.70 0.56"}, "moving_most_across_the_top": "the guest", "at_the_end": {"neighbours": {"N": {"count": 3, "shortest_Å": 1.48, "mean_Å": 1.5}}, "charge_e": 2.27, "volume_Å³": 2.0, "moment_μB": 0.0}, "jump_Å": 2.22, "neighbours_left_behind": 4, "other_atoms_that_moved_over_1_Å": [], "band": [[0.0, 0.0], [0.1, 0.19], [0.6, 1.02], [1.0, 0.71], [1.3, 0.37], [1.3, 0.32], [1.5, 0.36], [1.5, 0.44], [1.8, 0.95], [2.1, 0.83], [2.2, 0.47]], "band's_warnings": ["neb_end_point"], "other_bands'_tops_eV": ["1.06", "1.08", "1.08", "1.25 (unfinished)"], "moved_with_spin": false, "rise_in_the_cell's_pressure_from_start_to_top_GPa": -0.98}, "notes_on_the_results": {"doubts": ["The host settled by 1.5 eV around this guest, so its cell is no longer quite the one that other guests met."]}}, {"cell": 2, "solution_energy_eV": {"r²SCAN": 0.44, "PBEsol": 0.1, "RPBE": 0.35}, "barrier_eV": {"r²SCAN": 0.91, "PBEsol": 1.04, "RPBE": 1.12}, "top_over_the_element_eV": {"r²SCAN": 1.34, "PBEsol": 1.14, "RPBE": 1.47}, "end_over_start_eV": {"r²SCAN": 0.36, "PBEsol": 0.44, "RPBE": 0.46}, "log10_of_the_hop's_rate_per_s": {"100 °C": {"r²SCAN": 0.7, "PBEsol": -1.1, "RPBE": -2.2, "spread": 2.9}, "400 °C": {"r²SCAN": 6.4, "PBEsol": 5.4, "RPBE": 4.8, "spread": 1.6}}, "in_r²SCAN": {"start's_distance_from_the_void_Å": 1.9, "at_the_start": {"neighbours": {"N": {"count": 2, "shortest_Å": 1.45, "mean_Å": 1.48}, "Si": {"count": 1, "shortest_Å": 2.16, "mean_Å": 2.16}, "W": {"count": 3, "shortest_Å": 2.39, "mean_Å": 2.42}}, "charge_e": 1.16, "volume_Å³": 5.0, "moment_μB": 0.0, "atoms_near": "N -0.71 -0.67 -1.07; N 0.99 -0.33 1.10; Si 0.97 1.91 -0.29; W -2.30 -0.40 0.52; W -1.09 1.44 -1.58; W -0.50 0.87 2.26; N -1.17 -2.03 1.14; N 0.34 2.62 1.26; W 0.68 -2.06 2.13; N -2.83 0.93 -0.96; W -1.01 -2.37 -2.04; N 3.07 -0.88 -0.97; N 1.10 -2.51 -1.98; W 3.28 0.84 -0.21; W 2.40 0.06 2.67"}, "host_atoms_displaced_over_1_Å_at_the_start": {}, "rise_in_the_cell's_pressure_on_insertion_GPa": 0.31, "estimated_change_at_a_relaxed_volume_eV": {"solution_energy": 0.0, "barrier": 0.0}, "at_the_top": {"neighbours": {"N": {"count": 3, "shortest_Å": 1.43, "mean_Å": 1.64}, "W": {"count": 3, "shortest_Å": 2.25, "mean_Å": 2.47}}, "charge_e": 1.65, "volume_Å³": 4.5, "moment_μB": 0.0, "cell's_moment_μB": 0.5, "atoms_near": "N -0.56 0.55 -1.20; N -1.04 -0.67 0.88; N 1.16 1.18 1.04; W 0.94 -0.82 1.87; W -2.11 1.11 0.53; W -0.81 -1.26 -2.28; Si 0.93 2.65 -0.21; N 1.30 -1.31 -2.14; N -0.83 -2.55 -0.88; W -0.45 2.19 2.14; W -1.42 -0.60 2.88; N 0.76 -2.84 1.44; W -2.58 -2.08 0.09; W -0.95 2.66 -1.78; Si 0.58 -3.34 -0.20; N 3.28 0.32 -1.10"}, "moving_most_across_the_top": "the guest", "at_the_end": {"neighbours": {"N": {"count": 3, "shortest_Å": 1.45, "mean_Å": 1.47}, "W": {"count": 4, "shortest_Å": 2.44, "mean_Å": 2.58}}, "charge_e": 2.15, "volume_Å³": 2.5, "moment_μB": 0.0, "cell's_moment_μB": 1.0}, "jump_Å": 2.11, "neighbours_left_behind": 4, "other_atoms_that_moved_over_1_Å": [], "band": [[0.0, 0.0], [0.6, 0.33], [0.9, 0.18], [1.2, 0.82], [1.5, 0.71], [1.5, 0.8], [1.5, 0.68], [1.8, 0.67], [2.1, 0.37]], "other_bands'_tops_eV": ["0.82", "1.50 (unfinished)", "1.78 (unfinished)", "1.78 (unfinished)", "1.89 (unfinished)"], "moved_with_spin": false, "rise_in_the_cell's_pressure_from_start_to_top_GPa": -0.11}}, {"cell": 3, "solution_energy_eV": {"r²SCAN": -0.74, "PBEsol": -0.61, "RPBE": -0.49}, "barrier_eV": {"r²SCAN": 1.28, "PBEsol": 1.24, "RPBE": 1.24}, "top_over_the_element_eV": {"r²SCAN": 0.54, "PBEsol": 0.62, "RPBE": 0.75}, "end_over_start_eV": {"r²SCAN": 0.13, "PBEsol": -0.24, "RPBE": 0.05}, "log10_of_the_hop's_rate_per_s": {"100 °C": {"r²SCAN": -4.4, "PBEsol": -3.8, "RPBE": -3.8, "spread": 0.6}, "400 °C": {"r²SCAN": 3.6, "PBEsol": 3.9, "RPBE": 3.9, "spread": 0.3}}, "host_settled_by_eV": {"r²SCAN": 0.28}, "in_r²SCAN": {"start's_distance_from_the_void_Å": 1.4, "at_the_start": {"neighbours": {"N": {"count": 3, "shortest_Å": 1.46, "mean_Å": 1.48}, "W": {"count": 3, "shortest_Å": 2.42, "mean_Å": 2.57}}, "charge_e": 2.14, "volume_Å³": 2.5, "moment_μB": 0.0, "cell's_moment_μB": 0.5, "atoms_near": "N -0.44 0.32 1.35; N -0.25 0.85 -1.20; N 0.47 -1.36 -0.43; W -0.90 -1.03 -2.00; W -2.33 -0.14 0.66; N -1.31 -2.17 1.25; W 0.91 -2.42 1.21; W -2.38 1.28 -1.83; W -0.96 -1.15 2.93; W 0.03 2.46 -2.26; W -1.00 -3.17 -0.48; N 3.33 0.16 0.77; N 0.64 3.39 -0.44; N 0.59 -1.09 -3.31; N -3.12 1.72 0.25"}, "host_atoms_displaced_over_1_Å_at_the_start": {}, "rise_in_the_cell's_pressure_on_insertion_GPa": -0.05, "estimated_change_at_a_relaxed_volume_eV": {"solution_energy": 0.0, "barrier": 0.0}, "at_the_top": {"neighbours": {"N": {"count": 2, "shortest_Å": 1.41, "mean_Å": 1.42}, "W": {"count": 1, "shortest_Å": 2.32, "mean_Å": 2.32}}, "charge_e": 1.94, "volume_Å³": 3.8, "moment_μB": 0.0, "atoms_near": "N -0.21 -0.95 -1.02; N -0.93 0.64 0.87; N 2.19 0.44 0.07; W 0.18 -2.22 0.65; N -2.04 -1.82 0.65; W -2.94 0.00 -0.08; N -1.25 1.41 -2.26; W -1.59 -0.91 2.38; N 0.43 -1.46 2.59; W -1.58 -0.62 -2.67; W 2.68 -1.31 1.40; W -1.71 -2.73 -1.12; W -1.02 1.79 2.73; Si 2.71 2.09 -0.03"}, "moving_most_across_the_top": "the guest", "at_the_end": {"neighbours": {"N": {"count": 2, "shortest_Å": 1.45, "mean_Å": 1.46}, "W": {"count": 2, "shortest_Å": 2.36, "mean_Å": 2.4}}, "charge_e": 1.33, "volume_Å³": 5.5, "moment_μB": 0.0}, "jump_Å": 2.32, "neighbours_left_behind": 4, "other_atoms_that_moved_over_1_Å": ["N 1.9"], "band": [[0.0, 0.0], [0.1, 0.46], [0.4, 1.05], [1.0, 1.33], [1.3, 0.94], [1.5, 1.03], [2.1, 0.65], [2.2, 0.63], [2.3, 0.55], [2.3, 0.16]], "other_bands'_tops_eV": ["1.49", "1.49", "1.49"], "moved_with_spin": false, "rise_in_the_cell's_pressure_from_start_to_top_GPa": 0.02}}, {"cell": 3, "took_the_site_of_a_host_atom": "W", "no_barrier": "The guest was still finding lower places when its search ended. That sets no bound on its barrier.", "doubts": ["Some of these results are doubtful; see the notes after them."], "solution_energy_eV": {"r²SCAN": -2.36, "PBEsol": -2.33, "RPBE": -1.86}, "host_settled_by_eV": {"r²SCAN": 1.38}, "in_r²SCAN": {"start's_distance_from_the_void_Å": 2.8, "at_the_start": {"neighbours": {"N": {"count": 3, "shortest_Å": 1.48, "mean_Å": 1.5}, "W": {"count": 1, "shortest_Å": 2.83, "mean_Å": 2.83}}, "charge_e": 2.23, "volume_Å³": 2.2, "moment_μB": 0.0, "cell's_moment_μB": 0.5, "atoms_near": "N 0.91 -0.28 1.14; N 0.15 -0.58 -1.38; N -1.17 0.94 0.25; W 1.68 1.38 -1.81; Si 0.49 -0.96 2.72; W 2.67 0.66 1.17; N -0.19 2.11 -2.16; W -3.08 0.09 0.15; W -0.55 2.94 0.78; W -1.88 -1.82 -1.79; Si 1.14 -1.60 -2.55; N -1.08 -1.65 2.61; W -0.65 0.53 -3.20; W -2.07 2.20 -1.37; N 2.51 -0.38 -2.49; N 0.99 3.45 -0.11"}, "host_atoms_displaced_over_1_Å_at_the_start": {"N": 2, "W": 4}, "rise_in_the_cell's_pressure_on_insertion_GPa": -0.9, "estimated_change_at_a_relaxed_volume_eV": {"solution_energy": -0.01}}, "notes_on_the_results": {"doubts": ["The host settled by 1.4 eV around this guest, so its cell is no longer quite the one that other guests met."]}}], "run_times": ["a search for paths on the learned potential PET-MAD-S 1.6 (113 atoms): 4,527 s on 16 vCPUs (Intel Xeon).", "r²SCAN relaxations and elastic bands in our DFT code, for a guest in a void, 22 runs (113 atoms): 28 to 124 s each on one H100.", "searches for saddles and their ends with a learned potential, and not DFT, 12 runs (113 atoms): 47 to 221 s each on one shared H100.", "searches for lower electronic states, and single points in r²SCAN, PBEsol and RPBE, in our DFT code, 10 runs (112 to 113 atoms): 30 to 116 s each on one H100.", "a search for paths on the learned potential PET-MAD-S 1.6, 4 runs (113 atoms): 2,048 to 2,425 s each on 4 vCPUs (AMD EPYC).", "r²SCAN relaxation of an element's crystal in our DFT code (12 atoms): 8 s on 8 vCPUs (AMD EPYC).", "PBEsol relaxation of an element's crystal in our DFT code (12 atoms): 7 s on 8 vCPUs (AMD EPYC).", "RPBE relaxation of an element's crystal in our DFT code (12 atoms): 7 s on 8 vCPUs (AMD EPYC).", "searches for lower electronic states, and single points in r²SCAN, PBEsol and RPBE, in our DFT code, 2 runs (112 atoms): 36 to 47 s each on one H200."]}